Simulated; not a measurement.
{"formula": "BaCoO2", "space_group": "P3_121", "property": "surface energy and band edges", "of": {"face": "(0 1 -1 2)", "termination": "O, with O at 0.32 Å and Co at 1.06 Å beneath it as cut"}, "method": {"name": "r²SCAN+U (U = 2.3 eV on Co) on a slab", "program": "dft", "known_error": "Magnets with a gap are untested, and on ten faces of other crystals ionisation energies were on average 0.8 eV too low in r²SCAN and 0.4 eV off in HSE06, and up to 1.7 and 1.1 too low. No slab in those tests had a U."}, "notes": ["The slab was started in the crystal's magnetic order, and no other was tried at the face.", "The band edges are the crystal's own, and leave out the face's states in the gap.", "The moments are sizes, for each element's outermost atoms, however deep those lie. Each is within a sphere whose radius is about 0.4 of its atom's shortest bond, so a change in that bond at the face changes the value by that alone.", "The cut breaks 16.7 Ba–O (2.67 to 3.26 Å) and 5.6 Co–O (2.02 Å) bonds per nm², for the two new faces together.", "The slab is bare and stoichiometric. A learned potential (PET-OMat) chose its cut and starting positions, from which r²SCAN+U relaxed it, with its middle held. A reconstruction may have been missed.", "The remaining notes are on the crystal's structure and ground state.", "In our tests on oxides, the gap in r²SCAN with a U missed measured ones by 0.5 eV on average, and was about as often too wide as too narrow.", "r²SCAN+U can choose the wrong magnetic order, or give one to a crystal that really has none."], "caution": "Some of these results are doubtful; see the notes after them.", "structure": {"cell": {"a": 5.886, "c": 6.731}, "sites": [["Ba", "3a", 0.346, 0, "1/3"], ["Co", "3b", 0.4152, 0, "5/6"], ["O", "6c", 0.1258, 0.7001, 0.959]], "relaxed_in": "r²SCAN+U (U = 2.3 eV on Co)", "starting_structure": "a calculated one from the Materials Project", "slab": {"atoms": 144, "thickness_A": 16.9, "surface_cell": {"a": 5.89, "b": 24.43, "gamma": 90.0}}}, "values": {"surface_energy_J_per_m2": 0.78, "ionisation_energy_eV": 4.16, "electron_affinity_eV": 2.25, "gap_at_face_eV": 1.57, "filled_surface_states_above_valence_top_eV": 0.34, "tensile_surface_stress_averaged_over_directions_N_per_m": 0.1, "outer_atoms_move_out_from_slab_middle_A": {"O": -0.33}, "moment_within_spheres_of_topmost_atoms_μB": {"Co": 2.29}, "their_moment_within_spheres_in_the_crystal_μB": {"Co": 2.38}}, "ground_state": {"method": "r²SCAN+U", "program": "dft", "energy_above_hull_meV_per_atom": 0, "magnetic_order": "antiferromagnetic"}, "notes_on_the_results": {"notes": ["Those differ slightly, which adds to the error of any difference between the runs, and can by itself fail a check.", "A calculation of the band edges in HSE06 failed.", "In the slab's middle, the orbitals that have a U started from the crystal's own filling. Near its faces they went on from a thinner slab's, which had started from that too. The free atoms were slightly shaken. Some or all of the outer Co ions ended in another filling than the crystal's. The outer ions' other fillings weren't searched, and one may lie lower."]}, "run_times": {"this_property": ["The learned potential PET-OMat, first guess at the structure, which DFT may not use (24 atoms): 13 s on 4 vCPUs (Intel Xeon).", "The learned potential PET-OMat, screening and relaxations of candidate slabs, 4 runs: from 76 s (at most 96 atoms, 1 face) to 4.2 min (at most 96 atoms, 10 faces) on 16 vCPUs (AMD EPYC), summing to 11 min.", "r²SCAN+U relaxation in a fixed cell, 14 runs (spin-polarised): from 33 s (24 atoms, 36 k-points, 5 steps) to 14 min (144 atoms, 3 k-points, cell with vacuum, 6 steps) on 16 vCPUs, summing to 90 min.", "r²SCAN+U single point, 3 runs (24 atoms, spin-polarised): from 40 s (36 k-points) to 1.7 min (48 k-points) on 4 vCPUs, summing to 3.0 min.", "r²SCAN+U single point, 19 runs (spin-polarised, cell with vacuum): from 26 s (48 atoms, 3 k-points) to 8.7 min (120 atoms, 8 k-points) on 16 vCPUs, summing to 53 min.", "r²SCAN+U single point with band energies, 6 runs (spin-polarised, cell with vacuum): from 9.0 min (72 atoms, 8 k-points, bands at 22 k-points) to 55 min (120 atoms, 8 k-points, bands at 22 k-points) on 16 vCPUs (Intel Xeon), summing to 2.5 h.", "r²SCAN+U single point with band energies (24 atoms, 36 k-points, bands at 1 k-point, spin-polarised): 35 s on 4 vCPUs (Intel Xeon).", "HSE06 single point (24 atoms, 36 k-points, spin-polarised): 77 s on 16 vCPUs (Intel Xeon).", "HSE06 single point, out of memory (96 atoms, 3 k-points, spin-polarised, cell with vacuum): 11 s on 16 vCPUs (AMD EPYC).", "HSE06 single point, 2 runs (48 atoms, 3 k-points, spin-polarised, cell with vacuum): 42 min to 2.5 h each on 16 vCPUs (AMD EPYC).", "HSE06 single point (72 atoms, 3 k-points, spin-polarised, cell with vacuum): 5.3 h on 32 vCPUs (Intel Xeon).", "r²SCAN+U single point, with its SCF unconverged (72 atoms, 8 k-points, spin-polarised, cell with vacuum): 34 min on 16 vCPUs (Intel Xeon).", "r²SCAN+U single point (72 atoms, 8 k-points, spin-polarised, cell with vacuum): 2.8 h on 32 vCPUs (Intel Xeon).", "HSE06 single point, with its SCF unconverged, 3 runs (48 atoms, 3 k-points, spin-polarised, cell with vacuum): 8.9 to 14 min each on 16 vCPUs, summing to 34 min.", "HSE06 single point, with its SCF unconverged (72 atoms, 3 k-points, spin-polarised, cell with vacuum): 14 min on 32 vCPUs (Intel Xeon).", "r²SCAN+U relaxation in a fixed cell, with its SCF unconverged (72 atoms, 3 k-points, spin-polarised, cell with vacuum): 16 min on 16 vCPUs (Intel Xeon).", "r²SCAN+U relaxation in a fixed cell (72 atoms, 3 k-points, spin-polarised, cell with vacuum, 14 steps): 4.7 h on 32 vCPUs (Intel Xeon).", "HSE06 single point, unfinished (72 atoms, 3 k-points, spin-polarised, cell with vacuum): 5.0 h on 32 vCPUs (Intel Xeon).", "Together these used 732 vCPU-hours.", "These runs were for 6 cuts of its faces together."]}}